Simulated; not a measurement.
{"formula": "Hf2TiIn3", "space_group": "Cmmm", "property": "altermagnetism and spin splitting", "method": {"name": "r²SCAN", "program": "dft", "known_error": "Its classing of a given order agreed with a second analysis for all 137 antiferromagnets in our tests, so it is as sure as the calculated order and structure."}, "notes": ["The values leave out spin–orbit coupling.", "The remaining notes are on the crystal's structure and ground state.", "r²SCAN can give a metal moments that are too large, or that the real one lacks, and can choose the wrong order."], "structure": {"cell": {"a": 4.329, "b": 12.967, "c": 4.419}, "sites": [["Hf", "4i", 0, 0.3356, 0], ["Ti", "2a", 0, 0, 0], ["In", "2c", 0.5, 0, 0.5], ["In", "4j", 0, 0.1644, 0.5]], "relaxed_in": "r²SCAN", "starting_structure": "a calculated one from the Alexandria database"}, "values": {"is_altermagnet": false, "largest_spin_moment_within_a_sphere_μB": 0.98}, "ground_state": {"method": "r²SCAN", "program": "dft", "energy_above_hull_meV_per_atom": 0, "magnetic_order": "antiferromagnetic"}, "notes_on_the_results": {"notes": ["In the calculated order, spins are parallel out to 4.33 Å, and opposed in all of the Ti–Ti pairs at 4.42 Å and in all at 6.19 Å. The real crystal's pattern can be another.", "It isn't an altermagnet, since a translation takes one spin's atoms to the other's, which makes the two spins' bands the same at every k-point. None of the orders that were searched is one."]}}